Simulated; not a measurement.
{"title": "Diffusion of Al through WSi₂, by Si vacancies", "series": ["Al in silicides, on a non-metal's site", "Guests in WSi₂, on the Si site"], "method": "Plane-wave PAW DFT in our DFT code, in a neutral periodic cell of the ideal crystal, of fixed size, at 0 K, with no zero-point energy or spin–orbit coupling. The learned potential PET-OMat-S 1.0 proposed starting structures, and gives none of the values. r²SCAN relaxed them with quicker settings: a 2×2×2 k-mesh, a smearing of 0.2 eV, coarser grids, larger cores for a host's late metals, and plane waves that fade out around 390 eV. r²SCAN's energies are single points at those structures, on a 5×5×5 mesh (interpolated from a coarser one) with that cutoff at 390 eV and a search for lower electronic and magnetic states, and are extrapolated from a smearing of 0.1 eV to none. PBEsol, RPBE and optB86b-vdW gave single points on the coarse mesh, with spin only where r²SCAN has moments and with those structures stretched to each one's own lattice, and take r²SCAN's correction for the mesh.", "search": "The potential found 18 forms and tried 42 paths between them. r²SCAN then made 11 relaxations, screened the saddles that could matter by single points, and made 4 climbing-image elastic bands, from bent starts. No saddle's vibrations were calculated. The search allows one vacancy, within 4.7 Å of the guest, and at most one host atom on a wrong site, so it leaves out clusters of vacancies. This is diffusion through the perfect lattice, while in a real film grain boundaries are often much faster.", "definitions": "The migration barrier is the highest saddle of the lowest path found on which the guest can travel without end, over the defect's lowest form. The pair has to travel as a whole, so the vacancy must also get round the guest, or leave it and come back. A binding energy is positive where the two attract. The activation energies are the highest saddle over the lone guest on its site, with and without the cost of making the vacancy, and hold at low temperature while few guests are paired. But where a vacancy costs less than the binding energy, most guests on these sites are paired in equilibrium, so the one with equilibrium vacancies counts from the pair, and equals the migration barrier. Clusters aren't allowed for. A guest that prefers another sort of site has to pay that difference too. A removed host atom goes to a reservoir at either of two limits. Each is where the host meets that pure element (body-centred cubic W; diamond-cubic Si) or, if that comes first, where the other element's vacancies cost nothing. Each method has its own limits, which are named as in r²SCAN. These are outer bounds, which ignore antisites, the host's other compounds and any that the guest would form. A relaxation volume is by how much the defect would swell the crystal at a fixed shape (which the bulk modulus also assumes), and directions are on the conventional cell's three axes.", "known_errors": "Against measurements, the main method's activation energies with equilibrium vacancies, taken at a pure element's chemical potential or midway between the two and not at these records' narrower limits, were 51% off on average (2.25 eV, and at worst 101% too high, for Mo in MoSi₂) for 10 cases in TiC, ZrC, NbC, NiAl, MoSi₂, TiSi₂, CoSi₂ and TiN, and 9 were too high. That misses our mark for the values. The other functionals erred alike. The cell's size and the search's limits explain a part. The rest, which wasn't tested, is probably that real samples are off stoichiometry, and diffuse by clusters of defects or along boundaries. So diffusion in a real film may be many decades faster. The barrier wasn't checked apart from the other terms. In tests, a final mesh 1.6 times as dense moved 9 barriers by 0.01 eV on average (0.4% of their size, and 0.03 eV at most), and 21 vacancies' formation energies by 0.03 eV on average (1.4% of their size, and 0.13 eV at most). Cells of twice the size moved 14 barriers by 0.09 eV on average (3.0% of their size, and 0.39 eV at most), and 12 vacancies' formation energies by 0.07 eV on average (2.3% of their size, and 0.29 eV at most). VASP in our DFT code's place moved 7 barriers by 0.01 eV on average (0.3% of their size, and 0.02 eV at most), and 4 vacancies' formation energies by 0.01 eV on average (0.3% of their size, and 0.02 eV at most). The search can miss a lower path or form. Of 53 routes that a test searched again, twice as hard and with other potentials, 4 ended with a saddle or a resting form over 0.1 eV lower, and 2 with one that much higher, by up to 23% of the barrier. Binding energies are less sure in proportion. The denser mesh moved 7 of them by 0.03 eV on average (9% of their size, and 0.06 eV at most), and the larger cells moved 10 by 0.04 eV (10%, and 0.14 eV at most).", "doubts": ["Some of these results are doubtful; see the notes after them."], "host": {"name": "WSi₂", "structure": "tetragonal MoSi₂ type", "space_group": "I4/mmm (139)", "r²SCAN lattice constants, Å": [3.212, 3.212, 7.804], "r²SCAN bulk modulus, GPa": 234, "supercell": "192 sites, at least 15.03 Å from their images", "formation energy, eV per atom": {"r²SCAN": -0.31, "PBEsol": -0.45, "RPBE": -0.3, "optB86b-vdW": -0.31}, "r²SCAN mean Bader charges, e": {"W": 0.09, "Si": -0.04}, "r²SCAN chemical potentials, in eV from the pure elements'": {"Si-rich": {"W": -0.94, "Si": 0.0}}}, "values": {"migration barrier, eV": {"r²SCAN": 0.63, "PBEsol": 0.64, "RPBE": 0.59, "optB86b-vdW": 0.57}, "vacancy's formation energy, eV": {"against pure Si": {"PBEsol": 2.3, "RPBE": 1.8, "optB86b-vdW": 1.94}, "Si-rich": {"PBEsol": 2.3, "RPBE": 1.8, "optB86b-vdW": 1.94}}, "activation energy with equilibrium vacancies, eV": {"Si-rich": {"r²SCAN": 2.89, "PBEsol": 3.11, "RPBE": 2.56, "optB86b-vdW": 2.69}}, "binding energy of the lowest pair, eV": {"r²SCAN": -0.23, "PBEsol": -0.16, "RPBE": -0.17, "optB86b-vdW": -0.18}, "activation energy at a fixed concentration of vacancies, eV": {"r²SCAN": 0.86, "PBEsol": 0.8, "RPBE": 0.75, "optB86b-vdW": 0.75}, "r²SCAN binding energy of a pair 4.51 Å apart, eV": -0.26, "the path's highest hop that moves the guest": {"in which": "the guest moves 2.2 Å", "its top over the lowest pair, eV": {"r²SCAN": 0.59, "PBEsol": 0.55, "RPBE": 0.53, "optB86b-vdW": 0.52}}, "directions": "That barrier is for travel within the (0 0 1) plane or any equivalent. A vacancy that goes further than 4.7 Å from the guest wasn't tried, and might open more directions at that barrier.", "migration barrier in all three dimensions (an upper bound), eV": {"r²SCAN": 1.97, "PBEsol": 1.8, "RPBE": 1.74, "optB86b-vdW": 1.68}}, "rates": {"about": "Each is log₁₀ of a rate in s⁻¹, as ν exp(−E/kT) with that functional's energy. ν is 4.7 THz, the frequency in a sine-shaped well of the limiting hop's r²SCAN height, length and mass. That leaves out the entropy and the number of equivalent hops, which can add two or more decades, and an error of 0.1 eV is 0.75 decades at 400 °C.", "one pair's passages over the highest saddle": {"100 °C": {"r²SCAN": 4.1, "PBEsol": 4.0, "RPBE": 4.7, "optB86b-vdW": 5.0}, "400 °C": {"r²SCAN": 7.9, "PBEsol": 7.9, "RPBE": 8.3, "optB86b-vdW": 8.4}, "800 °C": {"r²SCAN": 9.7, "PBEsol": 9.7, "RPBE": 9.9, "optB86b-vdW": 10.0}}}, "the lowest form, in r²SCAN": {"form": "The guest is on a site of Si, 0.22 Å from its centre. Empty site: Si (2.4 Å from the guest).", "guest's nearest atoms' distances, Å": {"Si": [2.56, 2.56, 2.64, 2.73, 2.92, 2.92, 3.32, 3.32], "W": [2.6, 2.62, 2.71, 2.71, 2.85]}, "guest's Bader charge, e": 2.0, "guest's Bader volume, Å³": 5.5, "guest's moment, μB": 0.0, "relaxation volume, Å³": 0.0, "atoms around the guest (x y z from it, Å)": "Si -1.69 -1.45 -1.25; Si 1.45 1.69 -1.25; W 1.50 -1.50 1.50; W -0.19 0.19 -2.61; Si -0.14 0.14 2.63; W -1.78 -1.49 1.40; W 1.49 1.78 1.40; Si -1.72 1.72 -1.23; W -1.76 1.76 1.39; Si 2.92 0.02 0.03; Si -0.02 -2.92 0.03; Si -0.13 3.31 0.08; Si -3.31 0.13 0.08"}, "the highest saddle, in r²SCAN": {"on a hop in which": "an atom of Si moves 2.25 Å", "that atom's nearest atoms' distances, Å": {"W": [2.36, 2.38], "Al": [2.57], "Si": [2.59, 2.59, 2.61]}, "guest's nearest atoms' distances, Å": {"Si": [2.56, 2.57, 2.59, 2.63, 2.63, 3.1, 3.19, 3.23], "W": [2.64, 2.66, 2.68, 2.69, 2.7]}, "guest's Bader charge, e": 2.05, "guest's Bader volume, Å³": 5.0, "guest's moment, μB": 0.0, "relaxation volume, Å³": 1.6}, "path": {"about": "Energies here are r²SCAN's with the quicker settings, over form A, which is the lowest with the final ones. These hops can be repeated without end, and each round advances the guest by 1.61 Å along [0 1 0] on average.", "forms": {"A": {"energy, eV": 0.0, "form": "The guest is on a site of Si, 0.22 Å from its centre. Empty site: Si (2.4 Å from the guest)."}, "B": {"energy, eV": 0.14, "form": "The guest is on a site of Si, 0.05 Å from its centre. Empty site: Si (3.2 Å from the guest)."}}, "hops": [{"from": "A", "to": "B", "in which": "an atom of Si moves 2.25 Å", "top, eV": 0.64}, {"from": "B", "to": "A", "in which": "an atom of Si moves 2.25 Å", "top, eV": 0.64}, {"from": "A", "to": "A", "in which": "the guest moves 2.2 Å", "top, eV": 0.59}]}, "notes_on_the_results": {"doubts": ["In r²SCAN the guest and a vacancy on the Si sites still repel by 0.26 eV when 4.51 Å apart. If that comes from the cell's size, that site's solution, binding and activation energies are off by up to as much."]}, "run_times": ["r²SCAN relaxation of the perfect supercell, in our DFT code (192 atoms): 130 s on 16 vCPUs (AMD EPYC).", "r²SCAN single points at the full cutoff, on the fine mesh with a search for lower electronic states, and on the coarse mesh, in our DFT code, 8 runs (191 to 192 atoms): 594 to 1,019 s each on 32 vCPUs (AMD EPYC, Intel Xeon).", "single points in PBEsol, RPBE, optB86b-vdW, in our DFT code, 4 runs (191 to 192 atoms): 189 to 1,683 s each on 8 vCPUs (AMD EPYC, Intel Xeon).", "relaxations of a reference crystal or molecule in each functional, in our DFT code, 8 runs (1 to 8 atoms): 4 to 53 s each on 8 vCPUs (AMD EPYC).", "a search for forms and paths with the learned potential PET-OMat-S 1.0, which only proposes structures (191 atoms): 572 s on 8 vCPUs (AMD EPYC).", "a stretch of the search for the lowest path, which is many r²SCAN relaxations and elastic bands, in our DFT code, 2 runs (191 atoms): 4 to 3,286 s each on 16 vCPUs (AMD EPYC).", "a search for single sites' forms with the learned potential PET-OMat-S 1.0, which only proposes structures, 2 runs (191 to 192 atoms): 52 to 248 s each on 4 vCPUs (Intel Xeon).", "r²SCAN relaxations of one site, in our DFT code, 2 runs (191 to 192 atoms): 141 to 199 s each on 8 vCPUs (AMD EPYC)."]}